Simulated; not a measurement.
{"formula": "ScZr4Ti", "space_group": "P-1", "property": "plasma frequency and Fermi velocity", "method": {"name": "r²SCAN", "program": "The DFT code and BoltzTraP2 26.3.1", "known_error": "In our tests on 28 metals, its plasma frequencies missed the measured ones by 13% in the median and were mostly too high, most of all in the magnets Fe and FeSn, at 1.7 and 2.6 times the measured."}, "notes": ["BoltzTraP2 interpolated the bands from 3278 irreducible k-points. The sums over the Fermi surface are at 300 K, without spin–orbit coupling. The plasma frequency is Drude's, unscreened. All electrons are taken to have one mean free path λ, which isn't calculated. Correlations that make electrons heavier are left out."], "values": {"plasma_frequency_eV": 2.17, "rms_fermi_velocity_1e5_m_per_s": 2.29, "resistivity_times_mean_free_path_1e-16_ohm_m2": 25.9, "lowest_plasma_frequency_eV": 2.03, "highest_plasma_frequency_eV": 2.33, "resistivity_times_mean_free_path_along_best_axis_1e-16_ohm_m2": 22.6, "resistivity_times_mean_free_path_along_worst_axis_1e-16_ohm_m2": 29.6}, "structure": {"cell": {"a": 5.395, "b": 5.996, "c": 8.768, "alpha": 106.75, "beta": 91.58, "gamma": 90.14}, "sites": [["Sc", "2i", 0.2296, 0.0679, 0.4215], ["Zr", "2i", 0.1546, 0.3623, 0.7749], ["Zr", "2i", 0.29, 0.8556, 0.754], ["Zr", "2i", 0.3223, 0.5508, 0.3857], ["Zr", "2i", 0.3329, 0.726, 0.0743], ["Ti", "2i", 0.1758, 0.2085, 0.0764]], "relaxed_in": "r²SCAN", "starting_structure": "a calculated one from the Alexandria database"}, "ground_state": {"method": "r²SCAN", "program": "dft", "energy_above_hull_meV_per_atom": 82, "magnetic_order": "none"}, "notes_on_the_results": {"notes": ["The plasma frequency is 2.33 eV at 4° from b, 2.14 at 28° from [111] and 2.03 at 14° from [10−1], with a root mean square of 2.17. On their own k-mesh, these sums have 0.78 states per eV and atom at the Fermi level.", "The resistivity times λ is 22.6 × 10⁻¹⁶ Ω m² at 7° from b, 26.4 at 25° from the normal to the bc plane and 29.6 at 10° from [10−1], with a harmonic mean of 25.9."]}, "run_times": {"this_property": ["r²SCAN single point with band energies, 9 runs (12 atoms, 192 k-points): from 22 s (bands at 162 k-points) to 54 s (bands at 1,093 k-points) on 16 vCPUs (AMD EPYC), summing to 5.5 min.", "BoltzTraP2, band interpolation and Boltzmann transport, 3 runs (12 atoms): from 4 s (10 bands, 162 irreducible k-points) to 7 s (11 bands, 1,054 irreducible k-points) on 4 vCPUs (AMD EPYC), summing to 16 s.", "BoltzTraP2, band interpolation and Boltzmann transport (12 atoms, 11 bands, 3,278 irreducible k-points): 25 s on 32 vCPUs (AMD EPYC).", "Together these used 1.7 vCPU-hours."]}}